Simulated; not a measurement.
{"formula": "Rb4OIBr", "space_group": "Cmcm", "property": "electric field gradients and quadrupole couplings", "method": {"name": "r²SCAN+rVV10", "program": "dft", "known_error": "In our tests on 74 crystals, 83 quadrupole couplings of various elements lay typically 10% from the measured ones, and within 25% four times in five, though small ones can be far off."}, "notes": ["The gradients are for atoms at rest. Vzz is the tensor's principal value of largest size. A coupling is the size of eQVzz/h, for the isotope's tabulated quadrupole moment Q (Stone, IAEA, INDC(NDS)-0833, 2021). A site's number counts its element's sites in the structure's order.", "Spin–orbit coupling is left out, which can move the gradients at and beside I. In our tests it moved some heavy elements' by next to nothing, and Bi's in Bi₂Se₃ by over half."], "caution": "The crystal's structure or ground state is in some doubt; see the notes after the results.", "structure": {"cell": {"a": 7.681, "b": 17.624, "c": 7.69}, "sites": [["Rb", "4c", 0, 0.0939, 0.25], ["Rb", "4c", 0, 0.3973, 0.25], ["Rb", "8d", 0.25, 0.25, 0], ["O", "4c", 0, 0.2463, 0.25], ["I", "4c", 0, 0.6026, 0.25], ["Br", "4c", 0, 0.8888, 0.25]], "relaxed_in": "r²SCAN+rVV10", "starting_structure": "a calculated one from the Alexandria database"}, "values": {"sites": {"Rb1": {"Vzz_1e21_V_per_m2": -9.56, "asymmetry": 0.12, "isotope": "87Rb", "quadrupole_coupling_size_MHz": 30.8, "highest_NQR_line_MHz": 15.5}, "Rb2": {"Vzz_1e21_V_per_m2": -10.6, "asymmetry": 0.09, "isotope": "87Rb", "quadrupole_coupling_size_MHz": 34.3, "highest_NQR_line_MHz": 17.2}, "Rb3": {"Vzz_1e21_V_per_m2": -18.9, "asymmetry": 0.1, "isotope": "87Rb", "quadrupole_coupling_size_MHz": 60.9, "highest_NQR_line_MHz": 30.5}, "O": {"Vzz_1e21_V_per_m2": 0.93, "asymmetry": 0.02, "isotope": "17O", "quadrupole_coupling_size_MHz": 0.575, "highest_NQR_line_MHz": 0.172}, "I": {"Vzz_1e21_V_per_m2": -3.52, "asymmetry": 0.21, "isotope": "127I", "quadrupole_coupling_size_MHz": 58.5, "highest_NQR_line_MHz": 17.4}, "Br": {"Vzz_1e21_V_per_m2": -1.77, "asymmetry": 0.3, "Vzz_axis": "along b (towards a neighbouring Rb)", "isotope": "79Br", "quadrupole_coupling_size_MHz": 13.2, "highest_NQR_line_MHz": 6.71}}}, "ground_state": {"method": "r²SCAN+rVV10", "program": "dft", "energy_above_hull_meV_per_atom": 16, "magnetic_order": "none"}, "notes_on_the_results": {"notes": ["By Löwdin's projections, Br's p orbital along the axis of Vzz holds 1.92 electrons, and the two across it 1.92 each on average. These counts move charge from anions to cations, so they compare only between sites with like neighbours, and to about 0.03 electron. In our tests an imbalance of under 0.2 electron followed the gradient poorly.", "The remaining notes are on the crystal's structure and ground state.", "At its size, the gap in r²SCAN+rVV10 is typically 20 to 40% too narrow, by our tests, and can be under half the real one."]}, "run_times": {"this_property": ["r²SCAN+rVV10 single point with electric field gradients (14 atoms, 90 k-points): 13 s on 16 vCPUs (AMD EPYC).", "r²SCAN+rVV10 single point (14 atoms, 90 k-points): 14 s on 16 vCPUs (Intel Xeon).", "Together these used 7.2 vCPU-minutes."]}}